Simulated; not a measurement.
{"formula": "Y3NiCu3", "space_group": "C2/m", "property": "plasma frequency and Fermi velocity", "method": {"name": "r²SCAN", "program": "The DFT code and BoltzTraP2 26.3.1", "known_error": "In our tests on 28 metals, its plasma frequencies missed the measured ones by 13% in the median and were mostly too high, most of all in the magnets Fe and FeSn, at 1.7 and 2.6 times the measured."}, "notes": ["BoltzTraP2 interpolated the bands from 1796 irreducible k-points. The sums over the Fermi surface are at 300 K, without spin–orbit coupling. The plasma frequency is Drude's, unscreened. All electrons are taken to have one mean free path λ, which isn't calculated. Correlations that make electrons heavier are left out."], "structure": {"cell": {"a": 10.068, "b": 3.888, "c": 14.901, "beta": 108.42}, "sites": [["Y", "4i", 0.0575, 0, 0.3965], ["Y", "4i", 0.103, 0, 0.9222], ["Y", "4i", 0.2563, 0, 0.2388], ["Ni", "4i", 0.2501, 0, 0.6205], ["Cu", "4i", 0.3726, 0, 0.4532], ["Cu", "4i", 0.3946, 0, 0.9222], ["Cu", "4i", 0.4551, 0, 0.7661]], "relaxed_in": "r²SCAN", "starting_structure": "a calculated one from the Alexandria database"}, "values": {"plasma_frequency_eV": 3.11, "rms_fermi_velocity_1e5_m_per_s": 3.5, "resistivity_times_mean_free_path_1e-16_ohm_m2": 19.3, "lowest_plasma_frequency_eV": 2.5, "highest_plasma_frequency_eV": 3.91, "resistivity_times_mean_free_path_along_best_axis_1e-16_ohm_m2": 12.7, "resistivity_times_mean_free_path_along_worst_axis_1e-16_ohm_m2": 27.9}, "ground_state": {"method": "r²SCAN", "program": "dft", "energy_above_hull_meV_per_atom": 19, "magnetic_order": "none"}, "notes_on_the_results": {"notes": ["The plasma frequency is 3.91 eV along b, 2.73 at 9° from c and 2.50 at 9° from the normal to the bc plane, with a root mean square of 3.11. On their own k-mesh, these sums have 0.60 states per eV and atom at the Fermi level.", "The resistivity times λ is 12.7 × 10⁻¹⁶ Ω m² along b, 24.7 at 5° from the normal to the ab plane and 27.9 at 5° from a, with a harmonic mean of 19.3."]}, "run_times": {"this_property": ["r²SCAN single point with band energies, 9 runs (14 atoms, 192 k-points): from 22 s (bands at 82 k-points) to 43 s (bands at 614 k-points) on 16 vCPUs (AMD EPYC), summing to 5.2 min.", "BoltzTraP2, band interpolation and Boltzmann transport, 4 runs (14 atoms): from 4 s (11 bands, 82 irreducible k-points) to 22 s (11 bands, 1,796 irreducible k-points) on 4 vCPUs (AMD EPYC), summing to 37 s.", "Together these used 85 vCPU-minutes."]}}